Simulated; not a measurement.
{"fragment": "CCHC(C)CHCHCC", "formula": "C8H3", "covered_by": "O*, 4 in the cell, or 3.9 a nm²", "face": "Ru(0001)", "about": "Part of a network of reactions for the thermal atomic layer deposition of Ru on itself. The slab was cut from the crystal at rev-vdW-DF2's lattice (a = 2.711, c = 4.276 Å), and is 6.4 Å thick, with its lowest 50% of atoms held. In rev-vdW-DF2's tests of this slab with Cl, CO and an adatom, a finer k-mesh than the energies' moved an energy of adsorption by up to 0.01 eV (0.5%), a wider cell (where the site was the same) by 0.01 eV (0.6%), and more held layers by 0.07 eV (3.3%), where the percentages are of those energies' mean size.", "method": "Plane-wave PAW DFT in our DFT code. rev-vdW-DF2 made the structures and vibrations, from starts that learned potentials proposed, and r²SCAN+rVV10, optB88-vdW and RPBE are single points on those structures. optB88-vdW is close kin to rev-vdW-DF2, so their agreement shows little. RPBE has no dispersion, so it binds large fragments too weakly, to the slab and to each other. A star marks what is adsorbed. Energies are electronic, with no zero-point energy unless they say so. PET-MAD ran with D3 dispersion. The slab is Ru64, with its lowest 32 atoms held, in a cell of 1.02 nm² by 25 Å, with a dipole correction. Its k-mesh is 2×2 shifted for structures and 3×3 shifted for energies, which are extrapolated from a Gaussian smearing of 0.2 eV. Each energy had a search for lower electronic states. rev-vdW-DF2's also tested for a magnet, and the other methods have spin only where it found one. In a bond or a structure the slab's atoms are marked (s) and the layer's (l), and z is from the slab's highest atom under the layer alone. Atoms count as bonded within 1.22 times the sum of their covalent radii plus 0.1 Å, and hollows of different stacking aren't told apart. Wavenumbers are with the slab held still, so by the reduced mass the stretch of a bond to one of its atoms is too low, by up to about half where that atom is much the lighter. The layer is held still too, so the stretch of a heavy atom's bond to one of its light atoms can be several times too low. The layer's copies are spectators, and whatever the equation names is added to them. Every structure has that same count, which stay whole on the slab but are arranged anew, and its energy is taken against the layer alone, as its own search arranged it, which needn't be the lowest way. What is added can squeeze the spectators into the rest of a small cell, which can cost more than on a wide face at this coverage. Only a metal atom that is added, bare or in a complex, may bond to spectators, and not if one of its ligands is their like. Any other bond to one counts as another species, and so as another step. Whether such a layer would form, or last at a process's temperature, isn't tested here.", "the_layer_alone_in_rev-vdW-DF2": {"copies_by_their_bonds": {"O to 3 Ru": 4}}, "known_errors": ["Against 9 binding energies of H, O and small molecules on Ru, Rh and Ir, derived from measurements, the mean absolute error was 0.33 eV (29% of the mean size) in rev-vdW-DF2, 0.49 (43%) in r²SCAN+rVV10, 0.33 (29%) in optB88-vdW and 0.29 (25%) in RPBE. In rev-vdW-DF2, all of them were too strong. RPBE's error is mostly that of NH₃ and two alkanes, which it binds too weakly or not at all. In rev-vdW-DF2, 7 differences between them of over 0.2 eV (0.61 on average) were 25% off, and 100% had the right sign. So rev-vdW-DF2 missed our pass mark (0.2 eV and 25%, with differences under 50% off and 85% right in sign). Trends between faces are barely tested. No measured case had a halogen, a precursor or a large ligand, or was on Mo or a compound.", "That check is of clean faces. Among spectators only two values were checked, water's binding among O on Ru and CO's barrier to burning among O on Rh (with 0.44 of a layer, against the measured 0.5), and the mean absolute error was 0.18 eV (20% of the mean size) in rev-vdW-DF2, 0.33 (37%) in r²SCAN+rVV10, 0.18 (21%) in optB88-vdW and 0.27 (30%) in RPBE. These are too few for a pass.", "A lower arrangement may exist. A fragment that is no step's reactant has seldom had such a start.", "Of 161 random states and tops on covered faces, a search twice as long from another seed found one lower by over 0.1 eV for 29 (18%), by 1.12 eV at most, and only a higher one for 25. It found one for 1 of the 2 that had none.", "In 14 random cases with no spin in the narrower cells, VASP's r²SCAN+rVV10 gave the saddles' heights over their two ends within 0.008 eV of this program's on average (1.0% of their mean size), and 0.04 eV at worst."], "search": "The learned potential PET-MAD relaxed 56 starts, and then 32 changes to the lowest. Some were set aside, as it broke up (11 starts); it bonded to a spectator (1 start). Another learned potential relaxed the lowest again. DFT relaxed 5 of the proposed structures.", "reaction": "8 CH4(g) → CCHC(C)CHCHCC* + 14.5 H2(g)", "its_energy_eV": {"covered": {"rev-vdW-DF2": 9.59, "r²SCAN+rVV10": 10.78, "optB88-vdW": 9.82, "RPBE": 12.28, "range": "2.69 eV, 25% of their mean size (1.19 eV without RPBE)", "signs": "agree"}, "clean": {"rev-vdW-DF2": 8.21, "r²SCAN+rVV10": 9.13, "optB88-vdW": 8.53, "RPBE": 11.11}}, "rise_from_the_clean_face_eV": {"rev-vdW-DF2": 1.38, "r²SCAN+rVV10": 1.65, "optB88-vdW": 1.29, "RPBE": 1.17, "range": "0.48 eV, 35% of their mean size (0.36 eV without RPBE)", "signs": "agree"}, "in_rev-vdW-DF2": {"bonded": "C to 3 Ru (×3); C to 2 Ru; C to 1 Ru (×2)", "bonded_on_the_clean_face": "C to 3 Ru (×4); C to 1 Ru (×4)", "bonds_to_the_slab_Å": {"C1–Ru(s)": [1.92, 2.17, 2.29], "C2–Ru(s)": [2.23, 2.25], "C7–Ru(s)": [2.48], "C8–Ru(s)": [1.94, 1.97, 2.08], "C9–Ru(s)": [2.36], "C11–Ru(s)": [2.0, 2.05, 2.09]}, "own_bonds_Å": {"C1–C2": 1.33, "C2–C3": 1.42, "C3–C5": 1.37, "C5–C7": 1.44, "C7–C8": 1.42, "C7–C9": 1.48, "C9–C11": 1.42}, "bader_charge_e": -1.43, "bader_charges_e": {"C1": -0.4, "C2": -0.27, "C3": 0.05, "C5": 0.02, "C7": -0.04, "C8": -0.43, "C9": -0.07, "C11": -0.49}, "work_function_eV": {"the_layer_alone": 5.46, "with_it": 4.85}, "wavenumbers_cm-1": "111 205 230 245 293 313 344 371 397 429 471 496 521 574 612 688 716 771 795 900 924 995 1114 1147 1181 1258 1336 1386 1481 1610 3058 3072 3098", "to_the_nearest_spectators_Å": ["C8–O(l) 2.98", "C5–O(l) 3.85", "C3–O(l) 4.11"], "structure_Å": "C1 0.00 0.00 1.41; C2 0.04 -1.23 1.94; C3 -0.22 -2.06 3.06; H4 -0.89 -1.66 3.82; C5 0.28 -3.34 3.18; H6 -0.03 -3.96 4.03; C7 1.21 -3.85 2.22; C8 1.77 -2.98 1.24; C9 1.91 -5.15 2.18; H10 1.72 -5.92 2.93; C11 3.02 -5.16 1.28; Ru(s) -1.09 -1.22 0.00; Ru(s) 0.25 1.24 -0.03; Ru(s) 1.57 -1.25 0.32; Ru(s) 0.27 -3.62 -0.05; Ru(s) 3.09 -3.59 -0.04; Ru(s) 1.58 -5.94 -0.02; Ru(s) 4.39 -5.91 0.03; O(l) 3.05 -0.29 1.32; O(l) -2.41 -5.24 1.18; O(l) -3.83 -2.83 1.27"}, "run_times": ["a search for a fragment's layers with the learned potential PET-MAD (82 atoms): 707 s on 16 vCPUs (AMD EPYC).", "anneals by molecular dynamics, and relaxations with a learned potential, and not DFT (68 atoms): 100 s on one shared H100.", "relaxations with a learned potential, and not DFT, 2 runs (68 to 79 atoms): 1 s each on one shared H100.", "rev-vdW-DF2 relaxation of a slab in our DFT code, 10 runs (68 to 79 atoms): 27 to 446 s each on 16 vCPUs (AMD EPYC, Intel Xeon).", "rev-vdW-DF2 single point on a slab in our DFT code, with a search for lower electronic states, 4 runs (68 to 79 atoms): 25 to 543 s each on 16 vCPUs (AMD EPYC, Intel Xeon).", "a search for a fragment's poses with the learned potential PET-MAD (75 atoms): 595 s on 16 vCPUs (AMD EPYC).", "a search for a fragment's poses among spectators with the learned potential PET-MAD (79 atoms): 226 s on 16 vCPUs (AMD EPYC).", "r²SCAN+rVV10 single point on a slab in our DFT code, with a search for lower electronic states, 2 runs (68 to 79 atoms): 237 to 535 s each on 16 vCPUs (Intel Xeon).", "optB88-vdW single point on a slab in our DFT code, with a search for lower electronic states, 2 runs (68 to 79 atoms): 75 to 125 s each on 16 vCPUs (Intel Xeon).", "RPBE single point on a slab in our DFT code, with a search for lower electronic states, 2 runs (68 to 79 atoms): 50 to 68 s each on 16 vCPUs (Intel Xeon).", "rev-vdW-DF2 force constants of an adsorbate by finite differences in our DFT code, 2 runs (79 atoms): 521 to 972 s each on 16 vCPUs (AMD EPYC, Intel Xeon)."]}